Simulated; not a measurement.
{"subject": "A step of wet etching: the Si–O bond of Si(OSiH₃)(OH)₂–OSiH₃, attacked in water by NH₃, with 3 further water molecules", "context": "The cluster is a free molecule that stands for one site of SiO₂, with no lattice to hold it. The etchant is met in ammonia and the SC-1 clean. Clusters and etchants are crossed systematically, so this needn't be a workable etch, and one step's rate isn't a film's etch rate.", "cluster_smiles": "O[Si:1](O)(O[SiH3])[O:2][SiH3]", "etchant_smiles": "[NH3:3]", "numbered_atoms": "1 is the centre, 2 leaves it, and 3 or an atom like it attacks. Protons on N, O, S and halogens are free to move, so the names are of the starting forms.", "total_charge": 0, "method": {"search": "A learned potential (OrbMol-v2), with a correction for the solvent that we fitted to DFT, searched at random for the complexes, intermediates and saddles, with protons passing directly or by way of the other molecules. It kept only paths on which the named etchant breaks the named bond, though a water may bind the centre too, and which leave the cluster's other bonds whole. So an attack by another of the molecules, on another bond or on a capping group may be faster. Most of that search ran on a quicker network that we taught to copy the potential, which then refined the lowest. All structures are closed shells, so no path by way of radicals, or of the solid's own electrons and holes, was searched.", "structures_and_vibrations": "B3LYP-D4 in PySCF, in a C-PCM continuum of water with SMD's radii (but at least 2 Å for metals), then converged the lowest candidates, followed each saddle downhill to both its ends by relaxations in short steps, and gave the vibrations, by differences of its forces. Its basis is def2-SVP on H to F, and def2-TZVP on heavier atoms without the main groups' f functions, with diffuse functions on N, chalcogens and halogens. Every structure, vibration and energy here is from DFT or beyond. ", "energies": "Final energies are single points by PySCF, in the def2-TZVPD basis with density fitting, in SMD's continuum of water at 25 °C, with SMD18's radii for Br and I and at least 2 Å for each metal. Elements past Kr have def2's scalar-relativistic core potentials, and there is no other relativity, no spin–orbit coupling and no counterpoise correction. The second continuum is C-PCM, with 1.2 times the van der Waals radii (1.32 Å for H, and at least 2.4 Å for metals) and no surface tensions. The values in a vacuum are on the same structures. There most ions with two or more negative charges don't bind their last electrons, which only the basis holds in. CCSD(T) is a composite estimate of its basis limit in a vacuum, with ωB97M-V's solvation energy added: Hartree–Fock in quadruple zeta, MP2's correlation extrapolated from triple and quadruple zeta (both by PySCF), and Psi4's DLPNO-CCSD(T) less its local MP2 in triple zeta, with its normal cut-offs, but for a tight one on pairs and looser ones on triples. The bases are jun-cc-pV(n+d)Z for H, B to F and Al to Cl, cc-pwCVnZ for the d block, and aug-cc-pwCVnZ less its highest diffuse shell for the heavier p block, with core potentials from Cu on. The d block's outer cores and the heavier p block's d shells are correlated, and other cores are frozen. On 14 small reactions of ours, the local approximation was 0.014 eV (0.6% of their mean size) from canonical CCSD(T) on average, and at most 0.04 eV (3%), and bound every complex a little too weakly.", "charges_and_bond_orders": "Charges, Wiberg's bond orders (both in intrinsic atomic orbitals) and frontier levels are ωB97M-V's in SMD. Atoms are numbered by their lines in that point's own structure, and angles are in degrees.", "free_energies": "A free energy adds to each method's energy the zero-point and thermal terms of a rigid rotor and harmonic oscillator, with Grimme's free-rotor entropy for soft modes, at 1 mol/L. Each state is the lowest arrangement that was found for it, with no symmetry number or entropy of conformers, so values are for one bond. Changes of conformer and of hydrogen bonds, the moves of protons away from an intermediate's centre or within the reactants' and products' complexes, and a metal's uptake of water are all taken to be fast.", "barriers_and_rates": "The barrier is the largest rise in free energy along the path, from the separate reactants, their complex, or any intermediate that is reached before that rise's top. B3LYP-D4, with estimated thermal terms, judges which minima off the path are so reached. But where such a minimum seemed deep enough to raise the barrier, and its way in lay within about 30 kJ/mol of that top, ωB97M-V at 25 °C settles it for all methods. Every method's barrier is along the path that is lowest by ωB97M-V, which needn't be its own lowest. Rates are Eyring's, with no tunnelling or recrossing. The continuum is that of pure water at 25 °C at every temperature, which is a rough stand-in for a hot or concentrated bath, and its own entropy is counted in the energy. Bringing molecules together costs a gas's entropy here, so a barrier from the separate reactants probably grows too fast with temperature, by roughly 15 kJ/mol in 100 K, and these rates give no reliable activation energy."}, "known_errors": "These calculations missed their check against measurements, in every method. On 31 measured rates of molecules in water, ωB97M-V's barriers are 13 kJ/mol (17%) off on average, which is over a hundredfold in rate. It orders 49 of 53 clearly different pairs of molecules' rates rightly, but its differences are about as far off as the measured ones are large. Against 19 etch rates of Si, Ge and their compounds, each taken as one site's barrier, it's 27 kJ/mol (30%) off, and orders only 16 of 21 clear pairs rightly, so it doesn't predict selectivities. Its 22 activation energies are 30 kJ/mol (51%) too low on average. No molecule tested an oxidation, fluoride's attack on Si, or any bond of Si or Ge but Si–O, and nothing tested HfO₂, ZrO₂, a low-k film or any III–V compound but AlN. For Si–O bonds, ωB97M-V's barriers are 13 kJ/mol (19%) too high on average for four methylsiloxanes with H₃O⁺ and OH⁻, but 30 (30%) too low against six etch rates of silica. In our own tests, three new searches in place of the one, with an earlier and less thorough way of following them up, moved 102 barriers by 4 kJ/mol (6%) on average, 13 of them by over 10, and by at most 26. Converging and vibrating the structures again in a triple-zeta basis on every atom moved 21 smaller cases' barriers by 1.2 kJ/mol (1.4%) on average, and by at most 4. The forces leave out the grid's response. Adding it, on a finer grid, moved 34 structures' free energies by 0.3 kJ/mol on average (0.4% of a typical barrier), and by at most 3.", "separate_reactants": {"about": "The zero of every level is the cluster alone at 1 mol/L, and the etchant together with its waters at 1 mol/L, each in the continuum.", "cluster": {"centre": "Si2", "centre's_charge": 1.96, "centre's_neighbours": [{"atoms": "Si2–O6", "group": "O(Si), which leaves", "length_ang": 1.619, "bond_order": 0.73, "charge": -1.02, "hydrogen_bonds_accepted": 0}, {"atoms": "Si2–O1", "group": "OH", "length_ang": 1.633, "bond_order": 0.76, "charge": -0.91, "hydrogen_bonds_accepted": 0, "angle_from_the_leaving_atom": 105}, {"atoms": "Si2–O3", "group": "OH", "length_ang": 1.636, "bond_order": 0.75, "charge": -0.91, "hydrogen_bonds_accepted": 0, "angle_from_the_leaving_atom": 112}, {"atoms": "Si2–O4", "group": "O(Si)", "length_ang": 1.619, "bond_order": 0.72, "charge": -1.02, "hydrogen_bonds_accepted": 0, "angle_from_the_leaving_atom": 111}], "highest_filled_eV": -11.099, "lowest_empty_eV": 0.637, "imaginary_modes_counted_as_real_per_cm": ["16i"]}, "etchant_with_its_waters": {"molecules": "NH₃ + 3 H₂O", "highest_filled_eV": -10.594, "imaginary_modes_counted_as_real_per_cm": ["14i"]}}, "mechanism": "associative: the centre takes a new group, and the bond breaks afterwards", "lowest_path_found": [{"point": "the reactants' complex", "molecules": "Si₃H₇O₄⁻ + NH₄⁺ + 3 H₂O", "free_energy_at_25_C_kJ_per_mol": {"ωB97M-V": 16.0, "PBE0-D3(BJ)": 7.1, "r²SCAN-D4": 3.4, "LC-ωPBE-D3(BJ)": 11.9, "ωB97M-V in C-PCM": 21.4}, "energy_without_thermal_terms_by_ωB97M-V_kJ_per_mol": -52.8, "centre": "Si2", "centre's_charge": 1.88, "centre's_neighbours": [{"atoms": "Si2–O6", "group": "O(Si), which leaves", "length_ang": 1.65, "bond_order": 0.68, "charge": -1.02, "hydrogen_bonds_accepted": 0}, {"atoms": "Si2–O1", "group": "OH", "length_ang": 1.642, "bond_order": 0.75, "charge": -0.94, "hydrogen_bonds_accepted": 0, "angle_from_the_leaving_atom": 108}, {"atoms": "Si2–O3", "group": "O", "length_ang": 1.596, "bond_order": 0.89, "charge": -1.03, "hydrogen_bonds_accepted": 3, "angle_from_the_leaving_atom": 110}, {"atoms": "Si2–O4", "group": "O(Si)", "length_ang": 1.644, "bond_order": 0.69, "charge": -1.02, "hydrogen_bonds_accepted": 0, "angle_from_the_leaving_atom": 107}]}, {"point": "saddle 1", "what": "Between the two ends of its descents, Si2–N8 forms.", "unstable_mode_per_cm": "145i", "that_mode_mostly_changes": ["Si2–N8"], "free_energy_at_25_C_kJ_per_mol": {"ωB97M-V": 54.2, "PBE0-D3(BJ)": 57.5, "r²SCAN-D4": 53.5, "LC-ωPBE-D3(BJ)": 59.3, "ωB97M-V in C-PCM": 56.6}, "energy_without_thermal_terms_by_ωB97M-V_kJ_per_mol": -21.2, "centre": "Si2", "centre's_charge": 1.89, "centre's_neighbours": [{"atoms": "Si2–O6", "group": "O(Si), which leaves", "length_ang": 1.667, "bond_order": 0.65, "charge": -1.02, "hydrogen_bonds_accepted": 0}, {"atoms": "Si2–O1", "group": "OH", "length_ang": 1.641, "bond_order": 0.74, "charge": -0.9, "hydrogen_bonds_accepted": 1, "angle_from_the_leaving_atom": 99}, {"atoms": "Si2–O3", "group": "OH", "length_ang": 1.646, "bond_order": 0.75, "charge": -0.9, "hydrogen_bonds_accepted": 0, "angle_from_the_leaving_atom": 99}, {"atoms": "Si2–O4", "group": "O(Si)", "length_ang": 1.644, "bond_order": 0.69, "charge": -1.02, "hydrogen_bonds_accepted": 0, "angle_from_the_leaving_atom": 100}, {"atoms": "Si2–N8", "group": "NH₃", "length_ang": 2.517, "bond_order": 0.19, "charge": -0.81, "hydrogen_bonds_accepted": 0, "angle_from_the_leaving_atom": 178}]}, {"point": "intermediate 1", "what": "an adduct", "molecules": "Si₃H₁₁NO₄ + 3 H₂O", "free_energy_at_25_C_kJ_per_mol": {"ωB97M-V": 43.0, "PBE0-D3(BJ)": 43.8, "r²SCAN-D4": 40.4, "LC-ωPBE-D3(BJ)": 43.5, "ωB97M-V in C-PCM": 46.7}, "energy_without_thermal_terms_by_ωB97M-V_kJ_per_mol": -43.2, "centre": "Si2", "centre's_charge": 1.85, "centre's_neighbours": [{"atoms": "Si2–O6", "group": "O(Si), which leaves", "length_ang": 1.73, "bond_order": 0.58, "charge": -1.03, "hydrogen_bonds_accepted": 0}, {"atoms": "Si2–O1", "group": "OH", "length_ang": 1.688, "bond_order": 0.67, "charge": -0.88, "hydrogen_bonds_accepted": 1, "angle_from_the_leaving_atom": 93}, {"atoms": "Si2–O3", "group": "OH", "length_ang": 1.655, "bond_order": 0.74, "charge": -0.93, "hydrogen_bonds_accepted": 0, "angle_from_the_leaving_atom": 94}, {"atoms": "Si2–O4", "group": "O(Si)", "length_ang": 1.672, "bond_order": 0.66, "charge": -1.03, "hydrogen_bonds_accepted": 0, "angle_from_the_leaving_atom": 94}, {"atoms": "Si2–N8", "group": "NH₃", "length_ang": 2.009, "bond_order": 0.41, "charge": -0.75, "hydrogen_bonds_accepted": 0, "angle_from_the_leaving_atom": 176}]}, {"point": "saddle 2", "what": "Between the two ends of its descents, Si2–O11 forms.", "unstable_mode_per_cm": "70i", "that_mode_mostly_changes": ["Si2–O11"], "free_energy_at_25_C_kJ_per_mol": {"ωB97M-V": 84.2, "PBE0-D3(BJ)": 90.5, "r²SCAN-D4": 83.3, "LC-ωPBE-D3(BJ)": 86.8, "ωB97M-V in C-PCM": 86.0}, "energy_without_thermal_terms_by_ωB97M-V_kJ_per_mol": -0.5, "centre": "Si2", "centre's_charge": 1.82, "centre's_neighbours": [{"atoms": "Si2–O6", "group": "O(Si), which leaves", "length_ang": 1.714, "bond_order": 0.6, "charge": -1.03, "hydrogen_bonds_accepted": 0}, {"atoms": "Si2–O1", "group": "OH", "length_ang": 1.73, "bond_order": 0.62, "charge": -0.88, "hydrogen_bonds_accepted": 1, "angle_from_the_leaving_atom": 93}, {"atoms": "Si2–O3", "group": "OH", "length_ang": 1.709, "bond_order": 0.65, "charge": -0.92, "hydrogen_bonds_accepted": 0, "angle_from_the_leaving_atom": 159}, {"atoms": "Si2–O4", "group": "O(Si)", "length_ang": 1.693, "bond_order": 0.61, "charge": -1.03, "hydrogen_bonds_accepted": 0, "angle_from_the_leaving_atom": 98}, {"atoms": "Si2–N8", "group": "NH₃", "length_ang": 1.953, "bond_order": 0.44, "charge": -0.75, "hydrogen_bonds_accepted": 0, "angle_from_the_leaving_atom": 87}, {"atoms": "Si2–O11", "group": "OH₂", "length_ang": 2.439, "bond_order": 0.16, "charge": -0.76, "hydrogen_bonds_accepted": 0, "angle_from_the_leaving_atom": 78}]}, {"point": "intermediate 2", "what": "an adduct", "molecules": "Si₃H₁₃NO₅ + 2 H₂O", "free_energy_at_25_C_kJ_per_mol": {"ωB97M-V": 81.0, "PBE0-D3(BJ)": 87.0, "r²SCAN-D4": 79.0, "LC-ωPBE-D3(BJ)": 81.8, "ωB97M-V in C-PCM": 84.2}, "energy_without_thermal_terms_by_ωB97M-V_kJ_per_mol": -8.0, "centre": "Si2", "centre's_charge": 1.8, "centre's_neighbours": [{"atoms": "Si2–O6", "group": "O(Si), which leaves", "length_ang": 1.727, "bond_order": 0.57, "charge": -1.03, "hydrogen_bonds_accepted": 0}, {"atoms": "Si2–O1", "group": "OH₂", "length_ang": 2.046, "bond_order": 0.31, "charge": -0.7, "hydrogen_bonds_accepted": 0, "angle_from_the_leaving_atom": 171}, {"atoms": "Si2–O3", "group": "OH", "length_ang": 1.727, "bond_order": 0.61, "charge": -0.93, "hydrogen_bonds_accepted": 0, "angle_from_the_leaving_atom": 98}, {"atoms": "Si2–O4", "group": "O(Si)", "length_ang": 1.734, "bond_order": 0.58, "charge": -1.04, "hydrogen_bonds_accepted": 0, "angle_from_the_leaving_atom": 94}, {"atoms": "Si2–N8", "group": "NH₃", "length_ang": 1.967, "bond_order": 0.43, "charge": -0.75, "hydrogen_bonds_accepted": 0, "angle_from_the_leaving_atom": 90}, {"atoms": "Si2–O11", "group": "OH", "length_ang": 1.744, "bond_order": 0.59, "charge": -0.88, "hydrogen_bonds_accepted": 1, "angle_from_the_leaving_atom": 98}]}, {"point": "saddle 3", "what": "Between the two ends of its descents, H24 moves from O10 to O11, H25 moves from O1 to O10 and H27 moves from O11 to O6.", "unstable_mode_per_cm": "591i", "that_mode_mostly_changes": ["O10–H24", "O11–H24"], "free_energy_at_25_C_kJ_per_mol": {"ωB97M-V": 121.9, "PBE0-D3(BJ)": 120.3, "r²SCAN-D4": 107.9, "LC-ωPBE-D3(BJ)": 116.9, "ωB97M-V in C-PCM": 130.6}, "energy_without_thermal_terms_by_ωB97M-V_kJ_per_mol": 37.9, "centre": "Si2", "centre's_charge": 1.79, "centre's_neighbours": [{"atoms": "Si2–O6", "group": "O(Si), which leaves", "length_ang": 1.811, "bond_order": 0.48, "charge": -0.98, "hydrogen_bonds_accepted": 1}, {"atoms": "Si2–O1", "group": "OH", "length_ang": 1.79, "bond_order": 0.53, "charge": -0.86, "hydrogen_bonds_accepted": 1, "angle_from_the_leaving_atom": 94}, {"atoms": "Si2–O3", "group": "OH", "length_ang": 1.746, "bond_order": 0.59, "charge": -0.96, "hydrogen_bonds_accepted": 0, "angle_from_the_leaving_atom": 87}, {"atoms": "Si2–O4", "group": "O(Si)", "length_ang": 1.771, "bond_order": 0.52, "charge": -1.02, "hydrogen_bonds_accepted": 0, "angle_from_the_leaving_atom": 86}, {"atoms": "Si2–N8", "group": "NH₃", "length_ang": 1.996, "bond_order": 0.41, "charge": -0.75, "hydrogen_bonds_accepted": 0, "angle_from_the_leaving_atom": 87}, {"atoms": "Si2–O9", "group": "OH", "length_ang": 1.767, "bond_order": 0.57, "charge": -0.95, "hydrogen_bonds_accepted": 0, "angle_from_the_leaving_atom": 172}], "other_changing_bonds": [{"atoms": "O1–H25", "length_ang": 1.482, "bond_order": 0.22}, {"atoms": "O6–H27", "length_ang": 1.484, "bond_order": 0.2}, {"atoms": "O10–H24", "length_ang": 1.258, "bond_order": 0.38}, {"atoms": "O10–H25", "length_ang": 1.046, "bond_order": 0.62}, {"atoms": "O11–H24", "length_ang": 1.167, "bond_order": 0.46}, {"atoms": "O11–H27", "length_ang": 1.045, "bond_order": 0.63}]}, {"point": "intermediate 3", "what": "an adduct", "molecules": "Si₃H₁₃NO₅ + 2 H₂O", "free_energy_at_25_C_kJ_per_mol": {"ωB97M-V": 98.5, "PBE0-D3(BJ)": 105.3, "r²SCAN-D4": 98.5, "LC-ωPBE-D3(BJ)": 99.0, "ωB97M-V in C-PCM": 103.2}, "energy_without_thermal_terms_by_ωB97M-V_kJ_per_mol": 13.4, "centre": "Si2", "centre's_charge": 1.81, "centre's_neighbours": [{"atoms": "Si2–O6", "group": "OH(Si), which leaves", "length_ang": 2.156, "bond_order": 0.25, "charge": -0.85, "hydrogen_bonds_accepted": 0}, {"atoms": "Si2–O1", "group": "OH", "length_ang": 1.741, "bond_order": 0.6, "charge": -0.88, "hydrogen_bonds_accepted": 1, "angle_from_the_leaving_atom": 89}, {"atoms": "Si2–O3", "group": "OH", "length_ang": 1.719, "bond_order": 0.63, "charge": -0.94, "hydrogen_bonds_accepted": 0, "angle_from_the_leaving_atom": 84}, {"atoms": "Si2–O4", "group": "O(Si)", "length_ang": 1.739, "bond_order": 0.55, "charge": -1.02, "hydrogen_bonds_accepted": 0, "angle_from_the_leaving_atom": 77}, {"atoms": "Si2–N8", "group": "NH₃", "length_ang": 1.951, "bond_order": 0.44, "charge": -0.75, "hydrogen_bonds_accepted": 0, "angle_from_the_leaving_atom": 83}, {"atoms": "Si2–O9", "group": "OH", "length_ang": 1.719, "bond_order": 0.62, "charge": -0.94, "hydrogen_bonds_accepted": 0, "angle_from_the_leaving_atom": 170}], "imaginary_modes_counted_as_real_per_cm": ["31i"]}, {"point": "saddle 4", "what": "Between the two ends of its descents, Si2–O6 breaks.", "unstable_mode_per_cm": "75i", "that_mode_mostly_changes": ["Si2–O6"], "free_energy_at_25_C_kJ_per_mol": {"ωB97M-V": 107.2, "PBE0-D3(BJ)": 115.6, "r²SCAN-D4": 107.3, "LC-ωPBE-D3(BJ)": 109.4, "ωB97M-V in C-PCM": 114.2}, "energy_without_thermal_terms_by_ωB97M-V_kJ_per_mol": 16.4, "centre": "Si2", "centre's_charge": 1.81, "centre's_neighbours": [{"atoms": "Si2–O6", "group": "OH(Si), which leaves", "length_ang": 2.196, "bond_order": 0.23, "charge": -0.85, "hydrogen_bonds_accepted": 0}, {"atoms": "Si2–O1", "group": "OH", "length_ang": 1.724, "bond_order": 0.61, "charge": -0.91, "hydrogen_bonds_accepted": 0, "angle_from_the_leaving_atom": 80}, {"atoms": "Si2–O3", "group": "OH", "length_ang": 1.718, "bond_order": 0.64, "charge": -0.94, "hydrogen_bonds_accepted": 0, "angle_from_the_leaving_atom": 84}, {"atoms": "Si2–O4", "group": "O(Si)", "length_ang": 1.759, "bond_order": 0.55, "charge": -1.0, "hydrogen_bonds_accepted": 1, "angle_from_the_leaving_atom": 86}, {"atoms": "Si2–N8", "group": "NH₃", "length_ang": 1.952, "bond_order": 0.44, "charge": -0.75, "hydrogen_bonds_accepted": 0, "angle_from_the_leaving_atom": 82}, {"atoms": "Si2–O9", "group": "OH", "length_ang": 1.715, "bond_order": 0.62, "charge": -0.94, "hydrogen_bonds_accepted": 0, "angle_from_the_leaving_atom": 174}]}, {"point": "the products' complex", "molecules": "Si₂H₉NO₄ + SiH₄O + 2 H₂O", "free_energy_at_25_C_kJ_per_mol": {"ωB97M-V": 56.1, "PBE0-D3(BJ)": 55.8, "r²SCAN-D4": 51.7, "LC-ωPBE-D3(BJ)": 57.2, "ωB97M-V in C-PCM": 62.0}, "energy_without_thermal_terms_by_ωB97M-V_kJ_per_mol": -27.9, "centre": "Si2", "centre's_charge": 1.86, "centre's_neighbours": [{"atoms": "Si2–O6", "group": "OH(Si), which leaves", "length_ang": 3.898, "bond_order": 0, "charge": -0.9, "hydrogen_bonds_accepted": 1}, {"atoms": "Si2–O1", "group": "OH", "length_ang": 1.694, "bond_order": 0.65, "charge": -0.87, "hydrogen_bonds_accepted": 1}, {"atoms": "Si2–O3", "group": "OH", "length_ang": 1.677, "bond_order": 0.7, "charge": -0.93, "hydrogen_bonds_accepted": 0}, {"atoms": "Si2–O4", "group": "O(Si)", "length_ang": 1.726, "bond_order": 0.59, "charge": -1.04, "hydrogen_bonds_accepted": 0}, {"atoms": "Si2–N8", "group": "NH₃", "length_ang": 2.01, "bond_order": 0.4, "charge": -0.76, "hydrogen_bonds_accepted": 0}, {"atoms": "Si2–O9", "group": "OH", "length_ang": 1.657, "bond_order": 0.73, "charge": -0.93, "hydrogen_bonds_accepted": 0}], "imaginary_modes_counted_as_real_per_cm": ["9i"]}], "barrier": {"at_25_C_kJ_per_mol": {"ωB97M-V": 121.9, "PBE0-D3(BJ)": 120.3, "r²SCAN-D4": 107.9, "LC-ωPBE-D3(BJ)": 116.9, "ωB97M-V in C-PCM": 130.6}, "range_over_the_methods_kJ_per_mol": 22.7, "that_range_as_percent_of_ωB97M-V's_barrier": 19, "by_ωB97M-V_it_runs": "from the separate reactants to saddle 3", "its_parts_by_ωB97M-V_kJ_per_mol": {"energy_in_a_vacuum": 25.0, "the_continuum": 12.9, "zero_point_energy": 11.6, "thermal_enthalpy": -12.4, "minus_T_times_entropy": 84.8}, "the_same_rise_by_the_structures'_B3LYP-D4_kJ_per_mol": 135.2}, "rates": [{"celsius": 25, "barrier_by_ωB97M-V_kJ_per_mol": 121.9, "log10_of_the_rate_per_second_with_1_mol_per_L_of_etchant": {"ωB97M-V": -8.6, "PBE0-D3(BJ)": -8.3, "r²SCAN-D4": -6.1, "LC-ωPBE-D3(BJ)": -7.7, "ωB97M-V in C-PCM": -10.1}, "log10_of_the_dilute_rate_constant_from_the_separate_reactants_by_ωB97M-V_L_per_mol_s": -8.6}, {"celsius": 80, "barrier_by_ωB97M-V_kJ_per_mol": 136.5, "log10_of_the_rate_per_second_with_1_mol_per_L_of_etchant": {"ωB97M-V": -7.3, "PBE0-D3(BJ)": -7.1, "r²SCAN-D4": -5.2, "LC-ωPBE-D3(BJ)": -6.6, "ωB97M-V in C-PCM": -8.6}}], "another_path": {"mechanism": "associative: the centre takes a new group, and the bond breaks afterwards", "points": ["the reactants' complex", "saddle 1", "intermediate 1", {"point": "saddle 5", "what": "Between the two ends of its descents, Si2–O6 breaks.", "unstable_mode_per_cm": "78i", "that_mode_mostly_changes": ["Si2–O6"], "free_energy_at_25_C_kJ_per_mol": {"ωB97M-V": 124.6, "PBE0-D3(BJ)": 115.6, "r²SCAN-D4": 108.4, "LC-ωPBE-D3(BJ)": 123.6, "ωB97M-V in C-PCM": 124.8}, "energy_without_thermal_terms_by_ωB97M-V_kJ_per_mol": 41.9, "centre": "Si2", "centre's_charge": 1.91, "centre's_neighbours": [{"atoms": "Si2–O6", "group": "O(Si), which leaves", "length_ang": 2.831, "bond_order": 0.09, "charge": -1.04, "hydrogen_bonds_accepted": 2}, {"atoms": "Si2–O1", "group": "OH", "length_ang": 1.606, "bond_order": 0.84, "charge": -0.93, "hydrogen_bonds_accepted": 0, "angle_from_the_leaving_atom": 82}, {"atoms": "Si2–O3", "group": "OH", "length_ang": 1.61, "bond_order": 0.82, "charge": -0.92, "hydrogen_bonds_accepted": 0, "angle_from_the_leaving_atom": 80}, {"atoms": "Si2–O4", "group": "O(Si)", "length_ang": 1.614, "bond_order": 0.73, "charge": -1.01, "hydrogen_bonds_accepted": 0, "angle_from_the_leaving_atom": 81}, {"atoms": "Si2–N8", "group": "NH₃", "length_ang": 1.857, "bond_order": 0.52, "charge": -0.78, "hydrogen_bonds_accepted": 0, "angle_from_the_leaving_atom": 178}]}, "the products' complex"], "barrier_at_25_C_kJ_per_mol": {"ωB97M-V": 124.6, "PBE0-D3(BJ)": 115.6, "r²SCAN-D4": 108.4, "LC-ωPBE-D3(BJ)": 123.6, "ωB97M-V in C-PCM": 124.8}}, "net_reaction": {"about": "That bond's reaction with the neutral reagent, between separate molecules in the continuum with no explicit water, each at 1 mol/L but for water, which is pure. Against eight measured equilibria, ωB97M-V's net reactions are 28 kJ/mol (109%) too favourable for the four in which HF replaces a borate's OH, and 6 (47%) off on average for the rest.", "smiles": "N + O[Si](O)(O[SiH3])O[SiH3] >> N[Si](O)(O)O[SiH3] + O[SiH3]", "free_energy_at_25_C_kJ_per_mol": {"ωB97M-V": 50.1, "PBE0-D3(BJ)": 48.8, "r²SCAN-D4": 51.8, "LC-ωPBE-D3(BJ)": 49.7, "CCSD(T)": 53.1, "ωB97M-V in C-PCM": 56.2}, "energy_without_thermal_terms_by_ωB97M-V_kJ_per_mol": 53.6}, "other_saddles_or_held_points": {"about": "These are the structures' own B3LYP-D4 energies, with no thermal terms, above the reactants' complex. None is on the paths above.", "list": [{"between": ["the products' complex", "an adduct"], "is_a_saddle": true, "energy_kJ_per_mol": 114.0, "changing_bonds_ang": ["Si–O 2.18"]}, {"between": ["intermediate 2", "an adduct"], "is_a_saddle": true, "energy_kJ_per_mol": 120.2, "changing_bonds_ang": ["O–H 1.49", "O–H 1.49", "O–H 1.04", "O–H 1.15", "O–H 1.28", "O–H 1.04"]}, {"between": ["intermediate 1", "an adduct"], "is_a_saddle": true, "energy_kJ_per_mol": 122.2, "changing_bonds_ang": ["O–H 1.48", "O–H 1.27", "O–H 1.04", "O–H 1.49", "O–H 1.16", "O–H 1.04"]}]}, "starts_in_the_search": 9197, "series": ["Si–OSiH₃, with OH or OSiH₃ on the centre, in which what changes is the number of OSiH₃ groups on the centre", "Si(OSiH₃)–OSiH₃, with OH or F on the centre, in which what changes is the number of F groups on the centre", "Si(OSiH₃)(OH)₂–OSiH₃ with each etchant"], "structures_ang": {"the separate cluster": ["O -2.441 0.734 0.450", "Si -0.810 0.674 0.385", "O -0.113 2.071 0.872", "O -0.294 0.429 -1.129", "Si 0.935 0.482 -2.228", "O -0.396 -0.566 1.340", "Si 0.429 -1.984 1.510", "H -2.897 1.464 0.005", "H -0.295 2.407 1.763", "H 0.892 1.777 -2.947", "H 2.237 0.339 -1.533", "H 0.745 -0.633 -3.183", "H 1.373 -1.848 2.644", "H 1.174 -2.278 0.263", "H -0.540 -3.069 1.789"], "the reactants' complex": ["O -1.831 1.400 -0.879", "Si -0.362 1.056 -0.232", "O -0.020 -0.501 -0.147", "O 0.698 1.880 -1.182", "Si 2.234 1.797 -1.761", "O -0.298 1.744 1.266", "Si 0.115 1.455 2.829", "N 0.532 -1.998 -2.219", "O -3.754 -0.089 0.380", "O -1.854 -1.899 1.169", "O 2.248 -1.240 1.097", "H -2.592 0.907 -0.479", "H 0.285 -1.362 -1.365", "H 2.390 0.612 -2.641", "H 3.206 1.696 -0.643", "H 2.498 3.029 -2.539", "H 1.580 1.595 3.013", "H -0.297 0.089 3.237", "H -0.579 2.451 3.678", "H 1.531 -2.227 -2.210", "H 0.315 -1.511 -3.096", "H -0.008 -2.869 -2.184", "H -3.161 -0.813 0.708", "H -4.383 -0.525 -0.214", "H -1.652 -1.815 2.113", "H -1.117 -1.405 0.702", "H 1.411 -0.949 0.643", "H 2.867 -0.508 0.957"], "saddle 1": ["O -0.453 0.033 0.994", "Si 0.001 -1.370 0.274", "O -0.808 -2.760 0.624", "O 0.606 -1.236 -1.248", "Si 2.116 -1.143 -1.902", "O 1.401 -1.672 1.128", "Si 2.229 -1.111 2.423", "N -2.070 -0.960 -1.097", "O -2.645 1.568 0.767", "O -1.293 3.304 -0.865", "O 1.007 2.293 0.245", "H -1.333 0.466 0.841", "H -1.686 -2.852 0.230", "H 1.950 -0.916 -3.357", "H 2.872 -2.400 -1.684", "H 2.870 -0.009 -1.311", "H 1.384 -1.117 3.645", "H 2.716 0.271 2.188", "H 3.395 -2.001 2.640", "H -1.916 -0.063 -1.562", "H -2.988 -0.904 -0.651", "H -2.142 -1.660 -1.839", "H -2.270 2.247 0.151", "H -3.455 1.253 0.337", "H -1.374 4.243 -0.639", "H -0.404 3.031 -0.527", "H 1.707 2.002 -0.360", "H 0.581 1.462 0.556"], "intermediate 1": ["O -1.714 -0.249 0.042", "Si -0.164 -0.399 -0.608", "O 1.168 -0.442 0.373", "O 0.027 -0.188 -2.256", "Si 0.108 -1.283 -3.485", "O -0.270 -2.122 -0.726", "Si 0.596 -3.373 -0.141", "N -0.169 1.608 -0.533", "O 2.219 1.732 1.634", "O -0.018 2.774 2.804", "O -2.197 1.201 2.328", "H -2.147 -1.109 0.152", "H -0.273 3.666 2.523", "H 1.233 -2.234 -3.312", "H 0.339 -0.504 -4.726", "H -1.158 -2.042 -3.634", "H 2.023 -3.319 -0.553", "H 0.010 -4.627 -0.681", "H 0.546 -3.444 1.345", "H -0.266 1.994 0.410", "H 0.689 2.003 -0.927", "H -0.943 1.983 -1.089", "H 1.547 0.381 0.768", "H 2.593 2.399 1.039", "H 1.431 2.168 2.048", "H -0.820 2.212 2.646", "H -2.350 0.563 3.041", "H -2.041 0.653 1.520"], "saddle 2": ["O -0.519 1.015 -0.817", "Si 0.339 -0.011 0.281", "O -1.128 -0.534 0.986", "O 0.899 1.103 1.426", "Si 0.243 1.827 2.734", "O 1.732 -0.045 -0.717", "Si 3.156 0.751 -0.701", "N 1.112 -1.533 1.230", "O -2.860 -1.916 -1.701", "O -3.017 0.802 -1.762", "O -0.160 -1.848 -1.245", "H 0.050 1.410 -1.491", "H -1.913 -0.109 0.616", "H 1.200 2.850 3.223", "H -1.043 2.500 2.409", "H -0.007 0.854 3.831", "H 2.974 2.224 -0.793", "H 3.940 0.455 0.528", "H 3.945 0.304 -1.877", "H -3.123 -2.269 -2.564", "H 0.628 -1.726 2.111", "H 1.041 -2.377 0.655", "H 2.102 -1.396 1.448", "H -1.126 -1.902 -1.453", "H -3.613 1.211 -1.118", "H -3.029 -0.940 -1.755", "H 0.275 -1.638 -2.085", "H -2.100 0.937 -1.397"], "intermediate 2": ["O -0.523 1.295 -1.464", "Si 0.243 0.238 0.111", "O -1.368 0.254 0.734", "O 1.733 0.550 -0.720", "Si 3.282 0.225 -0.333", "O 1.022 -0.438 1.497", "Si 0.437 -1.119 2.854", "N 0.402 2.028 0.913", "O -2.361 -2.077 -1.792", "O -2.921 0.523 -2.308", "O -0.053 -1.249 -0.751", "H 0.065 1.243 -2.234", "H -1.899 -0.498 0.443", "H 3.537 -1.228 -0.143", "H 4.135 0.691 -1.460", "H 3.723 0.941 0.894", "H -0.247 -0.132 3.734", "H -0.520 -2.224 2.577", "H 1.582 -1.686 3.615", "H -2.857 -2.528 -1.092", "H -0.274 2.163 1.669", "H 1.331 2.178 1.312", "H 0.243 2.774 0.231", "H -1.486 -1.828 -1.379", "H -3.623 0.860 -1.730", "H -2.863 -0.449 -2.113", "H 0.697 -1.525 -1.293", "H -1.437 1.019 -1.772"], "saddle 3": ["O 0.552 0.574 -1.541", "Si -0.451 -0.383 -0.409", "O 0.419 -1.846 -0.799", "O -1.245 1.084 0.185", "Si -2.669 1.792 -0.141", "O 0.695 -0.171 0.977", "Si 0.559 1.008 2.120", "N -1.585 -1.444 0.846", "O -1.718 -0.689 -1.602", "O 3.027 0.089 -1.633", "O 3.055 -0.944 0.550", "H 0.396 1.523 -1.437", "H 0.030 -2.260 -1.580", "H -2.789 2.999 0.721", "H -3.833 0.912 0.159", "H -2.790 2.241 -1.556", "H -0.687 0.920 2.919", "H 1.689 0.755 3.062", "H 0.741 2.390 1.612", "H -1.527 -0.226 -2.428", "H -1.028 -2.163 1.310", "H 3.199 -0.538 -2.353", "H -2.021 -0.880 1.579", "H 3.135 -0.501 -0.527", "H 2.004 0.303 -1.656", "H 3.117 -1.911 0.491", "H 2.064 -0.712 0.786", "H -2.340 -1.922 0.348"], "intermediate 3": ["O 0.341 0.469 -1.574", "Si -0.696 -0.519 -0.584", "O 0.241 -1.920 -0.922", "O -1.356 0.849 0.261", "Si -2.679 1.780 0.062", "O 0.682 -0.256 1.053", "Si 0.632 1.138 1.981", "N -1.640 -1.655 0.691", "O -2.003 -0.732 -1.680", "O 3.004 0.148 -1.707", "O 3.069 -1.279 0.590", "H 0.152 1.413 -1.495", "H 1.022 -1.742 -1.462", "H -2.626 2.863 1.077", "H -3.936 1.012 0.267", "H -2.730 2.406 -1.286", "H -0.544 1.141 2.873", "H 1.853 1.063 2.830", "H 0.723 2.380 1.185", "H -1.777 -0.475 -2.584", "H -1.164 -1.677 1.596", "H 3.194 -0.323 -2.532", "H -2.597 -1.338 0.863", "H 3.184 -0.797 -0.272", "H 2.017 0.288 -1.704", "H 3.750 -0.920 1.180", "H 1.578 -0.696 0.933", "H -1.695 -2.622 0.359"], "saddle 4": ["O -1.769 0.980 0.692", "Si -1.129 -0.344 -0.209", "O -0.283 -1.778 -0.631", "O -0.059 0.673 -1.165", "Si -0.422 1.533 -2.515", "O 0.384 -0.211 1.377", "Si 0.498 1.126 2.370", "N -2.031 -1.464 1.111", "O -2.431 -0.442 -1.321", "O 2.660 0.250 -1.052", "O 2.613 -1.566 0.939", "H -1.613 1.837 0.276", "H 0.450 -1.609 -1.238", "H 0.785 2.320 -2.875", "H -1.545 2.477 -2.280", "H -0.767 0.664 -3.669", "H -0.604 1.140 3.355", "H 1.786 0.981 3.097", "H 0.536 2.390 1.603", "H -2.319 -1.151 -1.969", "H -1.468 -1.593 1.956", "H 2.891 -0.047 -1.945", "H -2.924 -1.058 1.399", "H 3.301 -1.372 1.594", "H 1.683 0.406 -1.075", "H 2.800 -0.964 0.173", "H 1.202 -0.783 1.270", "H -2.224 -2.396 0.735"], "the products' complex": ["O 0.003 0.568 -1.368", "Si -0.825 1.339 -0.107", "O -2.438 1.746 -0.326", "O -0.241 2.905 -0.538", "Si 0.698 4.024 0.188", "O 1.171 -1.807 -1.254", "Si 0.805 -2.849 -2.489", "N -1.568 -0.495 0.248", "O -0.137 1.367 1.400", "O 1.176 -2.642 1.376", "O -0.051 -0.833 3.015", "H 0.543 1.184 -1.886", "H -2.551 2.678 -0.562", "H 0.093 4.538 1.446", "H 0.853 5.169 -0.747", "H 2.054 3.503 0.506", "H 1.405 -4.153 -2.127", "H 1.373 -2.373 -3.776", "H -0.666 -2.995 -2.644", "H -0.854 -1.202 0.444", "H -2.213 -0.497 1.043", "H 0.713 -3.494 1.372", "H 0.764 -0.894 -1.291", "H 0.412 -1.510 2.460", "H -0.149 0.571 1.985", "H 1.183 -2.352 0.432", "H -2.099 -0.831 -0.560", "H 0.546 -0.665 3.760"], "saddle 5": ["O 1.244 0.439 -1.250", "Si -0.171 -0.321 -1.281", "O -1.541 0.496 -1.058", "O -0.196 -1.851 -0.768", "Si 0.499 -3.346 -0.664", "O -0.014 0.144 1.508", "Si -0.271 -1.160 2.415", "N -0.309 -0.583 -3.114", "O -1.538 2.094 1.058", "O 0.489 3.944 0.875", "O 2.049 1.582 0.957", "H 1.608 0.902 -0.429", "H -1.653 1.123 -0.289", "H 0.476 -3.968 -2.010", "H 1.900 -3.223 -0.200", "H -0.294 -4.158 0.281", "H 0.744 -2.234 2.181", "H -0.217 -0.864 3.882", "H -1.606 -1.788 2.172", "H -0.343 0.306 -3.629", "H -1.158 -1.103 -3.371", "H 0.484 -1.112 -3.500", "H -0.957 1.313 1.399", "H -2.311 2.151 1.640", "H -0.319 3.377 0.933", "H 0.450 4.346 -0.005", "H 1.307 1.014 1.342", "H 1.651 2.480 0.924"]}, "run_times": ["search by a learned potential (OrbMol-v2) plus a model of solvation (28 atoms): 529 s on 32 vCPUs (AMD EPYC).", "convergence of saddles, with the descents to their ends, by B3LYP-D4 in C-PCM water, in PySCF, 8 runs (28 atoms): 350 to 997 s each on 8 vCPUs (AMD EPYC, Intel Xeon).", "relaxation of the lowest candidates by B3LYP-D4 in C-PCM water, in PySCF, 5 runs (28 atoms): 377 to 531 s each on 8 vCPUs (AMD EPYC).", "vibrations by B3LYP-D4 in C-PCM water, in PySCF, 10 runs (28 atoms): 473 to 921 s each on 32 vCPUs (AMD EPYC, Intel Xeon).", "def2-TZVPD single points in PySCF, in four functionals in SMD water, and in ωB97M-V also in C-PCM and a vacuum, 18 runs (4 to 28 atoms): 14 to 1,401 s each on 4 vCPUs (AMD EPYC, Intel Xeon).", "search by a learned potential (OrbMol-v2) plus a model of solvation, 3 runs (13 to 15 atoms): 108 to 248 s each on 16 vCPUs (AMD EPYC).", "relaxation of the lowest candidates by B3LYP-D4 in C-PCM water, in PySCF, 5 runs (4 to 15 atoms): 17 to 315 s each on 4 vCPUs (AMD EPYC, Intel Xeon).", "vibrations by B3LYP-D4 in C-PCM water, in PySCF (15 atoms): 145 s on 16 vCPUs (AMD EPYC).", "vibrations by B3LYP-D4 in C-PCM water, in PySCF, 4 runs (4 to 13 atoms): 12 to 245 s each on 4 vCPUs (AMD EPYC).", "search by a learned potential (OrbMol-v2) plus a model of solvation, 2 runs (4 to 6 atoms): 14 to 18 s each on 4 vCPUs (AMD EPYC)."]}